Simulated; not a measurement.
{"formula": "Na2ThTeO6", "space_group": "R-3", "property": "band gap", "method": {"name": "HSE06, without phonons or spin–orbit coupling, but for the values that name the coupling", "program": "dft", "known_error": "In our tests on crystals other than halides to which it gave 4 to 6 eV, HSE06 missed 14 measured band gaps by 0.4 eV on average, nearly always too narrow, and 28 edges of absorption by as much, either way."}, "notes": ["The change that spin–orbit coupling makes to the gap is from HSE06 made self-consistent with it.", "Coordinates of k are in the reciprocal axes of the conventional cell."], "values": {"band_gap_eV": 5.14, "gap_type": "indirect", "valence_top_at": "zone-boundary point k = (0.5, 0, 0.5)", "conduction_bottom_at": "zone-boundary point k = (0, 0.5, 1)", "least_direct_gap_eV": 5.43, "least_direct_gap_at": "Γ", "band_gap_with_spin_orbit_eV": 5.06, "least_direct_gap_with_spin_orbit_eV": 5.44}, "structure": {"cell": {"a": 5.78, "c": 14.166}, "sites": [["Na", "6c", 0, 0, 0.2641], ["Th", "3a", 0, 0, 0], ["Te", "3b", 0, 0, 0.5], ["O", "18f", 0.0373, 0.4276, 0.2456]], "relaxed_in": "r²SCAN", "starting_structure": "a calculated one from the Alexandria database"}, "ground_state": {"method": "r²SCAN", "program": "dft", "energy_above_hull_meV_per_atom": 40, "band_gap_eV": 4.07, "band_gap_with_spin_orbit_eV": 4.01, "magnetic_order": "none"}, "run_times": {"this_property": ["HSE06 single point with band energies, 2 runs (10 atoms, bands at 2 k-points): 8 s (3×3×3 k-mesh) and 12 s (50 k-points) on 16 vCPUs (Intel Xeon).", "HSE06+SOC single point with band energies (10 atoms, 3×3×3 k-mesh, bands at 2 k-points): 59 s on 16 vCPUs (Intel Xeon).", "Together these used 21 vCPU-minutes."]}}